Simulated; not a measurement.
{"formula": "TlCl", "space_group": "Pm-3m", "property": "band gap", "method": {"name": "HSE06, without phonons or spin–orbit coupling, but for the values that name the coupling", "program": "dft", "known_error": "In our tests on ten halides of Tl or Pb, HSE06 without spin–orbit coupling missed the measured gap by 0.3 eV on average, either way."}, "notes": ["The change that spin–orbit coupling makes to the gap is from HSE06 made self-consistent with it.", "In our tests on five halides of Tl or Pb, HSE06's gap with the coupling was 0.4 to 1.0 eV narrower than the measured one."], "structure": {"cell": {"a": 3.794}, "sites": [["Tl", "1a", 0, 0, 0], ["Cl", "1b", 0.5, 0.5, 0.5]], "relaxed_in": "r²SCAN+rVV10", "starting_structure": "a measured one from the Crystallography Open Database"}, "values": {"band_gap_eV": 2.73, "gap_type": "direct", "valence_top_at": "X", "conduction_bottom_at": "X", "least_direct_gap_eV": 2.73, "band_gap_with_spin_orbit_eV": 2.22, "gap_type_with_spin_orbit": "indirect", "least_direct_gap_with_spin_orbit_eV": 2.56}, "measured": ["Measured: band gap 3.2 eV (single crystal, luminescence excitation spectra).", "Measured: band gap 3.2 eV (cubic).", "Measured: smallest direct gap 3.42 eV.", "Measured: smallest direct gap 3.41 eV (CsCl structure, 4.2 K, X6+ to X6-)."], "ground_state": {"method": "r²SCAN+rVV10", "program": "dft", "energy_above_hull_meV_per_atom": 0, "band_gap_eV": 2.36, "band_gap_with_spin_orbit_eV": 1.76, "magnetic_order": "none"}, "run_times": {"this_property": ["HSE06 single point with band energies, 2 runs (2 atoms, bands at 1 k-point): 4 s (54 k-points) and 6 s (256 k-points) on 16 vCPUs (AMD EPYC).", "HSE06+SOC single point with band energies (2 atoms, 54 k-points, bands at 1 k-point): 7 s on 16 vCPUs (AMD EPYC).", "Together these used 4.5 vCPU-minutes."]}}